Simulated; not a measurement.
{"formula": "LaLuO3", "space_group": "R-3c", "property": "dielectric response", "method": {"name": "r²SCAN perturbation theory, at 0 K", "program": "dft", "known_error": "In our tests against measurements, in r²SCAN, electronic permittivities of main-group and closed-shell compounds were typically 4% too high (65 crystals)."}, "notes": ["The indices and the reflectance, at normal incidence, hold well below the gap and above the vibrations, and the polarisability is by Clausius and Mossotti's relation. A single permittivity is a mean over directions, and the single index and the reflectance follow from the mean electronic permittivity. The principal indices are listed lowest first, and the birefringence is their spread.", "Tensors have x along a and y in the plane of a and b, and a Born tensor is that of the atom at its site's listed position, with a row for each direction of the field.", "The listed frequencies are harmonic, at Γ and transverse, with each degenerate set given once, and a negative one is imaginary. Stability away from Γ wasn't calculated.", "The remaining notes are on the crystal's structure and ground state.", "The gap in r²SCAN is typically 20 to 30% too narrow, by our tests."], "caution": "The crystal's structure or ground state is in some doubt; see the notes after the results.", "structure": {"cell": {"a": 5.962, "c": 14.367}, "sites": [["La", "6a", 0, 0, 0.25], ["Lu", "6b", 0, 0, 0], ["O", "18e", 0.3905, 0, 0.25]], "relaxed_in": "r²SCAN", "starting_structure": "a calculated one from the Open Quantum Materials Database"}, "values": {"static_permittivity": null, "electronic_permittivity": 4.38, "ionic_permittivity": null, "refractive_index": 2.09, "principal_refractive_indices": [2.008, 2.134, 2.134], "birefringence": 0.125, "reflectance_below_the_gap": 0.125, "electronic_polarisability_Å3_per_formula_unit": 9.32, "static_permittivity_tensor": null, "electronic_permittivity_tensor": [[4.55, 0, 0], [0, 4.55, 0], [0, 0, 4.03]], "born_charges_e": [{"site": "La", "mean": 4.15, "tensor": [[4.57, 0, 0], [0, 4.57, 0], [0, 0, 3.3]]}, {"site": "Lu", "mean": 3.8, "tensor": [[3.97, 0.21, 0], [-0.21, 3.97, 0], [0, 0, 3.47]]}, {"site": "O", "mean": -2.65, "tensor": [[-2.97, 0, 0], [0, -2.72, -0.5], [0, -0.51, -2.26]]}], "infrared_active_frequencies_cm-1": [-106, -22, 156, 176, 191, 305, 453, 497], "permittivity_that_each_adds": null, "other_optical_frequencies_cm-1": [-36, -31, 172, 204, 313, 405, 415, 454, 521, 663], "highest_polar_longitudinal_frequency_cm-1": 613}, "ground_state": {"method": "r²SCAN", "program": "dft", "energy_above_hull_meV_per_atom": 45, "magnetic_order": "none"}, "notes_on_the_results": {"notes": ["The static permittivity is too unsure to count as a result. A vibration at Γ is imaginary, at 106i cm⁻¹, so in r²SCAN the crystal would distort, unless zero-point motion or heat holds it. The ions' response holds only at a minimum. Moving the atoms along the vibration at 106i cm⁻¹ would lower the space group to R3c. From the electrons and the real vibrations alone, the static permittivity would be 15.8 in the plane of a and b and 9.70 along c, with a mean of 13.8. That leaves out a polar vibration that came out imaginary or at zero, so a real crystal's value may be far higher for a field along that vibration's dipole.", "The lowest optical vibration's kinetic energy is 57% O and 39% La, and the highest one's 100% O.", "The structure's symmetry forbids piezoelectricity.", "The remaining notes are on the crystal's structure and ground state.", "The crystal lies 45 meV per atom above another structure of this formula, one from the Materials Project in space group Pnma."]}, "run_times": {"this_property": ["r²SCAN DFPT Γ-point phonons, permittivity and Born charges with their ground state (10 atoms, 4×4×4 k-mesh, further k-points of its own for the field's response): 19 s on 16 vCPUs (AMD EPYC)."]}}